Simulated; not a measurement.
{"formula": "Ti3TaAl2C2", "space_group": "P3m1", "property": "optical response and colour of a metal", "method": {"name": "r²SCAN", "program": "dft", "known_error": "In our tests on 21 metals, its reflectance near 633 nm missed the measured one by 4 percentage points in the median, but by 19 to 28 in copper, TiN and AuAl₂, and in an earlier test by 38 in VN."}, "notes": ["The spectrum is that of independent particles, without local fields or spin–orbit coupling. The free electrons' damping isn't calculated, but taken as 0.1 eV. The transitions between bands are smeared by 0.1 eV, and their lifetimes, which would smooth peaks and dips, are left out.", "A reflectance is a flat surface's at normal incidence, and the colour is that of its mirror reflection in daylight. They and ε are means over polarisations. The film is free-standing and has that mean ε, and the sunlight is AM1.5G. The sphere is far smaller than the wavelength, and a value for a range is a mean over photon energy. The dip is the lowest clear local minimum from 390 to 750 nm, and its place is only rough.", "The lowest plasmon is taken as the first energy at which ε₁ rises through zero with an ε₂ under 2, or under 5 if that zero is sharp. The strongest peak of energy loss can lie far higher. Over 8 eV ε₁ often grazes zero, so the plasmon can be many eV wide, and another zero could have counted. Its energy hasn't been tested against measurement."], "structure": {"cell": {"a": 3.052, "c": 13.804}, "sites": [["Ti", "1a", 0, 0, 0], ["Ti", "1a", 0, 0, 0.33], ["Ti", "1b", "1/3", "2/3", 0.4972], ["Ta", "1b", "1/3", "2/3", 0.8245], ["Al", "1a", 0, 0, 0.6605], ["Al", "1b", "1/3", "2/3", 0.1651], ["C", "1c", "2/3", "1/3", 0.4131], ["C", "1c", "2/3", "1/3", 0.9174]], "relaxed_in": "r²SCAN", "starting_structure": "a calculated one, made by putting other elements into a structure from the Materials Project or the Crystallography Open Database and relaxing it with the learned potential PET-OMat"}, "values": {"unscreened_plasma_energy_of_free_electrons_eV": 3.25, "least_unscreened_plasma_energy_over_polarisations_eV": 2.14, "polarisation_of_plasmon_and_onset": "across c", "lowest_plasmon_eV": 17.34, "interband_onset_eV": null, "reflectance_percent": {"450 nm": 46, "550 nm": 41, "633 nm": 44, "650 nm": 45}, "permittivity_at_633_nm": {"ε1": 4.7, "ε2": 15}, "dip_in_reflectance": {"wavelength_nm": 540, "reflectance_percent": 41}, "interband_ε2": {"0.5 eV": 38, "0.75 eV": 32, "1 eV": 28, "1.25 eV": 24, "1.5 eV": 20, "2 eV": 14, "3 eV": 17, "5 eV": 13}, "colour_CIELAB": {"L*": 71, "a*": 3, "b*": -4, "C*": 5}, "sunlight_absorbed_by_an_opaque_piece_percent": 49, "daylight_through_a_10_nm_film_percent": 31, "width_of_hyperbolic_range_eV": 0.0, "absorption_of_a_small_sphere_in_water_um2_per_um3": {"400 to 700 nm": 12, "700 to 1350 nm": 6.1}, "mean_interband_ε2_from_800_to_2500_nm": 28}, "ground_state": {"method": "r²SCAN", "program": "dft", "energy_above_hull_meV_per_atom": 2, "magnetic_order": "none"}, "notes_on_the_results": {"notes": ["The free electrons' plasma energy is 3.25 eV (3.7 across c and 2.1 along c). The plasmon is given for light polarised across c, where the crystal conducts best. That polarisation's ε₁ first rises through zero at 0.80 eV, but with an ε₂ of 34 that is too damped to count as a plasmon. The lowest zero that is sharp, or has little loss, is the plasmon at 17.34 eV.", "Up to 8 eV, the mean ε₂ of the transitions between bands has a local peak of 18 at 2.9 eV. For light polarised across c, the ε₂ of the transitions between bands is already over 1 at 0.3 eV, the lowest energy that is looked at, so no onset is given. A clear window, in which it stays under 1 just above the plasmon, is looked for only where the plasmon lies under 5 eV.", "At 633 nm, depending on the polarisation, it reflects 43% across c and 46% along c, a contrast of 3 points.", "The absorption of a small sphere of it in water has no strong, clear peak between 0.5 and 5 eV, but rises to 39 μm² per μm³ by 5 eV. The sphere's plasmon needs ε₁ near −3.5 and a small ε₂.", "From 4.73 eV to 5.41 eV, ε₁ is negative for one polarisation and positive for another, and that is the widest of several such stretches. But to count as hyperbolic it has to be larger in size than ε₂ in both, and no such range is 0.05 eV wide. Within that stretch it comes nearest at 5.28 eV, where ε is −2.4 + 11i across c and 2.7 + 13i along c."]}, "run_times": {"this_property": ["r²SCAN single point with independent-particle optics (8 atoms, 784 k-points, 55 empty bands): 22 min on 4 vCPUs (AMD EPYC)."]}}